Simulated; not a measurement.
{"formula": "Zr4PdCu3", "space_group": "Cm", "property": "optical response and colour of a metal", "method": {"name": "r²SCAN", "program": "dft", "known_error": "In our tests on 21 metals, its reflectance near 633 nm missed the measured one by 4 percentage points in the median, but by 19 to 28 in copper, TiN and AuAl₂, and in an earlier test by 38 in VN."}, "notes": ["The spectrum is that of independent particles, without local fields or spin–orbit coupling. The free electrons' damping isn't calculated, but taken as 0.1 eV. The transitions between bands are smeared by 0.1 eV, and their lifetimes, which would smooth peaks and dips, are left out.", "A reflectance is a flat surface's at normal incidence, and the colour is that of its mirror reflection in daylight. They and ε are means over polarisations. The film is free-standing and has that mean ε, and the sunlight is AM1.5G. The sphere is far smaller than the wavelength, and a value for a range is a mean over photon energy. The dip is the lowest clear local minimum from 390 to 750 nm, and its place is only rough.", "r²SCAN puts the filled d bands of Cu too high, so any transitions from them begin too low, in a true metal by some tenths of an eV.", "The lowest plasmon is taken as the first energy at which ε₁ rises through zero with an ε₂ under 2, or under 5 if that zero is sharp. The strongest peak of energy loss can lie far higher. Over 8 eV ε₁ often grazes zero, so the plasmon can be many eV wide, and another zero could have counted. Its energy hasn't been tested against measurement."], "structure": {"cell": {"a": 6.672, "b": 8.359, "c": 5.249, "beta": 103.34}, "sites": [["Zr", "2a", 0, 0, 0], ["Zr", "2a", 0.4921, 0, 0.0262], ["Zr", "4b", 0.1263, 0.2807, 0.6046], ["Pd", "2a", 0.8846, 0, 0.4584], ["Cu", "2a", 0.3041, 0, 0.47], ["Cu", "4b", 0.2805, 0.2459, 0.1558]], "relaxed_in": "r²SCAN", "starting_structure": "a calculated one, made by putting other elements into a structure from the Materials Project or the Crystallography Open Database and relaxing it with the learned potential PET-OMat"}, "values": {"unscreened_plasma_energy_of_free_electrons_eV": 2.1, "least_unscreened_plasma_energy_over_polarisations_eV": 1.86, "polarisation_of_plasmon_and_onset": "in the direction in which the crystal conducts best", "lowest_plasmon_eV": 14.93, "interband_onset_eV": null, "reflectance_percent": {"450 nm": 44, "550 nm": 55, "633 nm": 61, "650 nm": 62}, "permittivity_at_633_nm": {"ε1": -7.2, "ε2": 20}, "dip_in_reflectance": {"wavelength_nm": 440, "reflectance_percent": 44}, "interband_ε2": {"0.5 eV": 101, "0.75 eV": 62, "1 eV": 49, "1.25 eV": 41, "1.5 eV": 31, "2 eV": 19, "3 eV": 13, "5 eV": 7.0}, "plasmonic_quality_−ε1/ε2_at_633_nm": 0.36, "colour_CIELAB": {"L*": 79, "a*": 3, "b*": 11, "C*": 11}, "sunlight_absorbed_by_an_opaque_piece_percent": 40, "daylight_through_a_10_nm_film_percent": 28, "width_of_hyperbolic_range_eV": 0.0, "absorption_of_a_small_sphere_in_water_um2_per_um3": {"400 to 700 nm": 18, "700 to 1350 nm": 4.3}, "mean_interband_ε2_from_800_to_2500_nm": 53}, "ground_state": {"method": "r²SCAN", "program": "dft", "energy_above_hull_meV_per_atom": 30, "magnetic_order": "none"}, "notes_on_the_results": {"notes": ["The free electrons' plasma energy is 2.10 eV (2.2 at 32° from c, 2.2 along b and 1.9 at 19° from a). The plasmon is given for light polarised in the direction in which the crystal conducts best. That polarisation's ε₁ first rises through zero at 0.15 eV, but with an ε₂ of 230 that is too damped to count as a plasmon. The lowest zero that is sharp, or has little loss, is the plasmon at 14.93 eV.", "For light polarised in the direction in which the crystal conducts best, the ε₂ of the transitions between bands is already over 1 at 0.3 eV, the lowest energy that is looked at, so no onset is given. A clear window, in which it stays under 1 just above the plasmon, is looked for only where the plasmon lies under 5 eV.", "At 633 nm, depending on the polarisation, the reflectance runs from 58 to 64%, a contrast of 7 points by the unrounded values.", "The absorption of a small sphere of it in water has no strong, clear peak between 0.5 and 5 eV, but rises to 74 μm² per μm³ by 5 eV. The sphere's plasmon needs ε₁ near −3.5 and a small ε₂.", "From 2.42 eV to 3.64 eV, ε₁ is negative for one polarisation and positive for another, and that is the widest of several such stretches. But to count as hyperbolic it has to be larger in size than ε₂ in both, and no such range is 0.05 eV wide. Within that stretch it comes nearest at 3.08 eV, where ε is −3.9 + 13i at 35° from a and 4.6 + 14i along b."]}, "run_times": {"this_property": ["r²SCAN single point with independent-particle optics (8 atoms, 490 k-points, 245-point k-mesh for the optics, 130 bands, k·p interpolation between the k-points): 2.7 min on 4 vCPUs (AMD EPYC)."]}}